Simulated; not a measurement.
{"formula": "CoMoF6", "space_group": "R-3", "property": "orbital make-up of the electronic states", "method": {"name": "r²SCAN+U (U = 2.3 eV on Co and 2.7 eV on Mo), with Löwdin's projections of the states", "program": "our DFT code", "known_error": "In our tests on eleven compounds of Cr to Ni, VASP's U, which acts on other orbitals than our DFT code's, gave the d states 1 to 9 points more of the valence edge, in one made the lowest empty state another band's, and moved the d states' centre up by up to 0.4 eV and the anion's p down by up to 0.6 in the five where those were compared, while another choice of orbitals often changes a share by 10 to 60% of itself."}, "notes": ["Our DFT code projects the states on free atoms' orbitals, made orthogonal by Löwdin's method, and our own script averages over energy, so counts and shares are approximate.", "A shell's centre is the mean energy of the middle 80% of its filled states, over all its element's atoms, and its marks are the means around their 10% and 90% points. Its count includes its share of the bonds, so a formally empty shell has one too.", "What a shell has below the lowest energy that is counted, as in the 2s bands of N, O and F, is left out, so its count can be short.", "Energies are from the valence-band top, and states are counted down to −12 eV. A shell may have gaps between its marks, so its centre is a mean and needn't be a level. Weight in a distant band can pull a mark far out, and the centre too.", "The U lowers the filled states of the shell that it acts on and raises the empty ones, so these figures depend on its size.", "The shares of the highest filled and the lowest empty state are means over any states that are degenerate with them. Those within 0.3 eV can differ, since a flatter band nearby can outweigh that state.", "The rest of the states lies in shells that aren't named, such as most elements' outer s, or in no orbital, as between the atoms. Most metals' empty p shells aren't projected on, so their neighbours' counts and shares take in part of that weight.", "The remaining notes are on the crystal's structure and ground state.", "The gap in r²SCAN+U may be too narrow, but a U on Mo or W can also open a gap in a crystal that is really a metal.", "r²SCAN+U can choose the wrong magnetic order, or give one to a crystal that really has none."], "caution": "The crystal's structure or ground state is in some doubt; see the notes after the results.", "values": {"filled_shells": {"Co 3d": {"electrons_per_atom": 7.1, "centre_eV": -2.62, "lower_mark_eV": -5.9, "upper_mark_eV": -0.6}, "Mo 4d": {"electrons_per_atom": 3.4, "centre_eV": -4.01, "lower_mark_eV": -6.9, "upper_mark_eV": -0.3}, "F 2p": {"electrons_per_atom": 5.6, "centre_eV": -4.62, "lower_mark_eV": -6.5, "upper_mark_eV": -3.1}}, "shares_within_0.3_eV_of_the_valence_band_top_percent": {"Mo 4d": 41, "F 2p": 31, "Co 3d": 25, "the rest": 2}, "shares_within_0.3_eV_of_the_conduction_band_bottom_percent": {"Mo 4d": 73, "F 2p": 20, "Co 3d": 2, "the rest": 4}, "shares_of_the_highest_filled_state_percent": {"Mo 4d": 34, "Co 3d": 34, "F 2p": 29, "the rest": 2}, "shares_of_the_lowest_empty_state_percent": {"Mo 4d": 72, "F 2p": 16, "Co 3d": 7, "the rest": 5}, "other_spins_edge_below_the_valence_band_top_eV": 1.61, "other_spins_edge_above_the_conduction_band_bottom_eV": 1.26, "top_and_bottom_have_opposite_spins": false}, "structure": {"cell": {"a": 5.131, "c": 14.027}, "sites": [["Co", "3a", 0, 0, 0], ["Mo", "3b", 0, 0, 0.5], ["F", "18f", 0.0103, 0.3758, 0.2501]], "relaxed_in": "r²SCAN+U (U = 2.3 eV on Co and 2.7 eV on Mo)", "starting_structure": "a guess, made by putting other elements into another crystal's structure, and relaxing or resizing it with learned potentials"}, "ground_state": {"method": "r²SCAN+U", "program": "our DFT code", "energy_above_hull_meV_per_atom": 0, "magnetic_order": "ferrimagnetic", "kind_of_order_is_decided_in_this_method": false}, "notes_on_the_results": {"notes": ["The remaining notes are on the crystal's structure and ground state.", "The magnetic order is undecided, since a last start reached a state below the one that is given, and no other orders were tried there.", "Relaxed from bonds that are long and short in turn from ion to ion, which the starting structure's symmetry forbids, the crystal reaches a state with opposed spins that lies 6.7 meV per Co or Mo atom below the state that is given, with a gap of about 1.7 eV. That shifts atoms by up to 0.05 Å, and the gain includes any tilts or other moves that come with it. So it would distort, and the values are the undistorted crystal's.", "The electrons with a U may settle in several states, and this is the lowest that a search found in this cell."]}, "run_times": {"this_property": ["Our DFT code, r²SCAN+U single point with density of states (8 atoms, 6×6×6 k-mesh, 13×13×13 k-mesh for the density of states, spin-polarised): 27 s on 16 vCPUs (AMD EPYC)."]}}